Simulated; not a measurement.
{"formula": "MnPd", "space_group": "P4/mmm", "property": "relaxed structure and formation energy", "method": {"name": "r²SCAN", "program": "dft", "known_error": "On magnetic metals in our tests, it missed measured formation enthalpies by 0.08 eV per atom and volumes by 2% on average."}, "notes": ["The hull is built from a list of measured and predicted phases of these elements, in the same method. Most of those were relaxed by a learned potential and then loosely by DFT, which in a few left the potential's cell as it was.", "In our tests the cohesive energies of 22 transition metals missed by 0.4 eV per atom on average, and a compound carries its elements' errors in proportion.", "The states at the Fermi level are averaged over about 0.1 eV.", "Our list of phases has no other structure of this formula, so none was compared.", "r²SCAN can give a metal moments that are too large, or that the real one lacks, and can choose the wrong order.", "r²SCAN's large moments on Mn made several metals' volumes over 5% too large in our tests."], "values": {"formation_energy_eV_per_atom": -0.545, "energy_above_hull_meV_per_atom": 0, "cohesive_energy_eV_per_atom": 4.21, "band_gap_eV": 0.0, "states_at_fermi_level_per_eV_per_atom": 0.11, "unenhanced_sommerfeld_coefficient_mJ_per_K2_per_mol_of_atoms": 0.27, "density_g_per_cm3": 9.12, "volume_Å3_per_atom": 14.69, "magnetic_order": "antiferromagnetic", "kind_of_order_is_decided_in_this_method": true, "net_moment_μB_per_formula_unit": 0.0, "dimensions_of_bonding": 3, "is_polar": false, "nearest_neighbours_Å": {"Mn–Pd": 2.71}, "neighbours": {"Mn": "8 Pd at 2.71 Å and 4 Mn at 2.85 Å [cuboctahedron]", "Pd": "8 Mn at 2.71 Å and 4 Pd at 2.85 Å [cuboctahedron]"}, "lowest_mixture_of_other_formulas": [{"formula": "Mn7Pd9", "space_group": "I4/mmm", "share_of_atoms": 0.889, "formation_energy_eV_per_atom": -0.521, "structure_is_from": "the Materials Project"}, {"formula": "Mn", "share_of_atoms": 0.111}], "energy_above_that_mixture_meV_per_atom": -82}, "measured": ["Measured at an unlisted temperature: a = 2.877 Å and c = 3.585 Å (Philosophical Magazine, Serie 8 16, 1063, 1967; COD 1522067). The relaxed volume is 0.9% smaller.", "The measured magnetic order is antiferromagnetic (quoted by Yadav et al., arXiv:2412.04207, 2024).", "The measured Néel temperature is 780 K (quoted by Kumar et al., arXiv:2003.11569, 2020).", "A real order can be non-collinear, or repeat over a longer distance than any of the few arrangements that are calculated.", "Measured: volume 14.84 Å³/atom (diffraction)."], "structure": {"cell": {"a": 2.847, "c": 3.626}, "sites": [["Mn", "1a", 0, 0, 0], ["Pd", "1d", 0.5, 0.5, 0.5]], "relaxed_in": "r²SCAN", "before_relaxation": {"source": "a measured one from the Crystallography Open Database", "space_group": "P4/mmm", "cell": {"a": 2.877, "c": 3.585}, "sites": [["Mn", "1a", 0, 0, 0], ["Pd", "1d", 0.5, 0.5, 0.5]]}}, "notes_on_the_results": {"notes": ["DFT reaches this structure both by itself and after a learned potential has taken the relaxation's first steps. No distortion of lower symmetry was looked for, except any that an order of spins or orbitals brings, so the crystal may be unstable against one.", "The formation energy is relative to antiferromagnetic δ-Mn (lower in r²SCAN than its usual form) and fcc Pd (ferromagnetic in r²SCAN, unlike the real metal; the moments lower it by about 10 meV per atom).", "Its electrons could fill whole bands, but these overlap the next by at least 1.76 eV."]}, "run_times": {"relaxation_and_ground_state": ["r²SCAN single point, 22 runs (spin-polarised): from 3 s (2 atoms, 288 k-points) to 45 s (4 atoms, 1,296 k-points, light settings) on 4 vCPUs, summing to 3.7 min.", "r²SCAN relaxation, 6 runs (spin-polarised): from 9 s (2 atoms, 1,134 k-points, 2 steps) to 39 s (4 atoms, 576 k-points, 9 steps) on 4 vCPUs (AMD EPYC), summing to 2.2 min.", "r²SCAN relaxation, 4 runs (spin-polarised): from 26 s (4 atoms, 3,528 k-points, 4 steps) to 60 s (4 atoms, 588 k-points, 12 steps) on 16 vCPUs, summing to 2.5 min.", "r²SCAN single point with band energies (4 atoms, 3,528 k-points, bands at 328 k-points, spin-polarised): 14 s on 16 vCPUs (AMD EPYC).", "Together these used 67 vCPU-minutes."]}}